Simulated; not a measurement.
{"formula": "Ba2YO3F", "space_group": "P4/nmm", "property": "phonon spectrum", "method": {"name": "harmonic phonons by finite displacements in r²SCAN", "program": "Our DFT code for the forces and phonopy 4.13 for the interpolation, with our own scripts for the force constants and sums", "known_error": "In our tests of r²SCAN, 11 of 136 crystals with a measured structure had an imaginary mode, and in 7 crystals whose lowest mode was at 20i to 73i cm⁻¹, VASP's lay within 9 cm⁻¹ of it."}, "notes": ["The force constants are from frozen waves at 12 distinct wavevectors, on a superlattice that is at least 17 Å across.", "The LO–TO splitting is from Born charges and ε∞ found by perturbation theory in our DFT code with r²SCAN.", "The optical frequencies at Γ are without the shift of the longitudinal modes.", "The zone's boundary is listed only where a wave doubles the cell.", "The dispersion's lines are in the reciprocal axes of the conventional cell, and run from Γ up to the wave that doubles the primitive cell. A point with * is interpolated, which is least sure for the lowest branches, and can make a real mode imaginary. At ζ = 0 the longitudinal modes have their shift for that direction.", "A negative frequency is an imaginary one.", "The remaining notes are on the crystal's structure and ground state.", "The gap in r²SCAN is typically 20 to 30% too narrow, by our tests."], "caution": "Some of these results are doubtful; see the notes after them.", "values": {"has_imaginary_modes": true, "most_imaginary_frequency_cm-1": -91, "most_imaginary_at": "M", "highest_frequency_cm-1": 683, "optical_frequencies_at_gamma_cm-1": [12, 12, 26, 26, 42, 42, 69, 69, 85, 85, 105, 105, 108, 110, 135, 142, 142, 160, 163, 163, 170, 180, 180, 207, 208, 243, 243, 244, 244, 251, 265, 360, 392, 502, 502, 502, 502, 531, 565], "highest_longitudinal_frequency_at_gamma_cm-1": 617, "frequencies_at_zone_boundary_cm-1": {"M": [-91, -91, -42, -42, -23, -23, 32, 32, 92, 92, 97, 97, 115, 115, 125, 125, 130, 130, 136, 136, 166, 166, 177, 177, 249, 249, 250, 250, 261, 261, 283, 283, 286, 286, 392, 392, 477, 477, 523, 523, 683, 683], "A": [-85, -85, -54, -54, -2, -2, 21, 21, 95, 95, 97, 97, 110, 110, 121, 121, 130, 130, 149, 149, 159, 159, 179, 179, 248, 248, 250, 250, 260, 260, 284, 284, 286, 286, 392, 392, 477, 477, 523, 523, 683, 683], "X": [-33, -33, 55, 55, 68, 68, 76, 76, 87, 87, 88, 88, 100, 100, 113, 113, 132, 132, 160, 160, 183, 183, 188, 188, 226, 226, 240, 240, 261, 261, 275, 275, 306, 306, 371, 371, 488, 488, 496, 496, 641, 641], "R": [-26, -26, 55, 55, 63, 63, 77, 77, 80, 80, 88, 88, 97, 97, 127, 127, 132, 132, 157, 157, 181, 181, 183, 183, 229, 229, 240, 240, 261, 261, 274, 274, 305, 305, 372, 372, 488, 488, 496, 496, 641, 641], "Z": [10, 10, 26, 26, 27, 27, 33, 33, 56, 68, 73, 73, 76, 76, 117, 117, 131, 131, 136, 136, 168, 169, 169, 176, 177, 177, 207, 207, 243, 243, 244, 244, 266, 337, 399, 401, 502, 502, 502, 502, 531, 617]}, "dispersion_cm-1": {"(ζ, 0, 0)": {"ζ = 0": [0, 0, 0, 12, 27, 27, 42, 42, 50, 69, 85, 85, 103, 105, 108, 110, 127, 135, 142, 142, 160, 163, 164, 170, 180, 180, 207, 208, 243, 243, 244, 251, 265, 348, 360, 392, 502, 502, 502, 531, 565, 592], "ζ = 1/4": [36, 37, 43, 44, 49, 56, 59, 65, 68, 78, 81, 87, 100, 103, 104, 114, 122, 140, 150, 158, 167, 172, 178, 184, 209, 212, 226, 230, 239, 251, 252, 262, 299, 336, 352, 379, 487, 499, 499, 508, 620, 620], "ζ = 11/24*": [-34, -29, 55, 55, 67, 69, 75, 77, 83, 88, 89, 90, 97, 103, 112, 113, 130, 134, 159, 160, 182, 184, 185, 189, 225, 226, 239, 240, 260, 260, 272, 275, 306, 308, 367, 374, 487, 491, 496, 496, 639, 641], "ζ = 1/2": [-33, -33, 55, 55, 68, 68, 76, 76, 87, 87, 88, 88, 100, 100, 113, 113, 132, 132, 160, 160, 183, 183, 188, 188, 226, 226, 240, 240, 261, 261, 275, 275, 306, 306, 371, 371, 488, 488, 496, 496, 641, 641]}, "(ζ, ζ, 0)": {"ζ = 0": [0, 0, 0, 12, 27, 27, 42, 42, 50, 69, 85, 85, 103, 105, 108, 110, 127, 135, 142, 142, 160, 163, 164, 170, 180, 180, 207, 208, 243, 243, 244, 251, 265, 348, 360, 392, 502, 502, 502, 531, 565, 592], "ζ = 1/4": [-60, -18, 23, 31, 44, 46, 63, 65, 72, 86, 86, 95, 97, 105, 109, 122, 124, 131, 145, 170, 178, 180, 184, 193, 230, 232, 233, 233, 240, 249, 250, 257, 305, 315, 362, 386, 480, 495, 513, 513, 646, 647], "ζ = 1/2": [-91, -91, -42, -42, -23, -23, 32, 32, 92, 92, 97, 97, 115, 115, 125, 125, 130, 130, 136, 136, 166, 166, 177, 177, 249, 249, 250, 250, 261, 261, 283, 283, 286, 286, 392, 392, 477, 477, 523, 523, 683, 683]}, "(0, 0, ζ)": {"ζ = 0": [0, 0, 0, 12, 12, 27, 27, 42, 42, 69, 69, 85, 85, 105, 105, 110, 117, 135, 142, 142, 163, 163, 170, 176, 180, 180, 207, 208, 243, 243, 244, 244, 265, 339, 392, 406, 502, 502, 502, 502, 531, 617], "ζ = 1/4*": [9, 9, 17, 17, 26, 26, 31, 39, 39, 70, 70, 81, 81, 90, 111, 111, 130, 135, 137, 137, 166, 166, 169, 176, 179, 179, 207, 208, 243, 243, 244, 244, 266, 338, 395, 404, 502, 502, 502, 502, 531, 617], "ζ = 1/2": [10, 10, 26, 26, 27, 27, 33, 33, 56, 68, 73, 73, 76, 76, 117, 117, 131, 131, 136, 136, 168, 169, 169, 176, 177, 177, 207, 207, 243, 243, 244, 244, 266, 337, 399, 401, 502, 502, 502, 502, 531, 617]}}, "density_of_states": {"bin_width_cm-1": 40, "percent_of_modes": [5, 12, 16, 8, 12, 8, 11, 4, 1, 4, 0, 1, 8, 1, 0, 2, 3, 0], "percent_imaginary": 4.6}, "mean_frequency_cm-1": null, "zero_point_energy_meV_per_atom": null, "vibrational_entropy_J_per_K_mol_atoms": null, "isochoric_heat_capacity_J_per_K_mol_atoms": null}, "structure": {"origin_choice": 2, "cell": {"a": 4.367, "c": 13.661}, "sites": [["Ba", "2c", 0.25, 0.25, 0.1017], ["Ba", "2c", 0.25, 0.25, 0.38], ["Y", "2c", 0.25, 0.25, 0.7595], ["O", "2c", 0.25, 0.25, 0.919], ["O", "4f", 0.75, 0.25, 0.2642], ["F", "2c", 0.25, 0.25, 0.5746]], "relaxed_in": "r²SCAN", "starting_structure": "a calculated one, made by putting other elements into a structure from the Materials Project or the Crystallography Open Database and relaxing it with the learned potential PET-OMat"}, "ground_state": {"method": "r²SCAN", "program": "our DFT code", "energy_above_hull_meV_per_atom": 7, "magnetic_order": "none"}, "notes_on_the_results": {"notes": ["There are imaginary modes at 8 of the 12 wavevectors that were calculated. The lowest calculated mode is 91i cm⁻¹ at M. It has 64% of its kinetic energy on O, 19% on F and 16% on Ba, and moves the atoms mostly perpendicular to c. O moves furthest. So the crystal would distort at 0 K, unless zero-point motion prevents it. Heat can make such a structure stable, which harmonic phonons can't show.", "The sums over the modes don't count as values, since they need every mode to be real. With every imaginary mode, which is 4.6% of all, taken as a real one of the same size, the sums over the zone give a mean frequency of 215 cm⁻¹, a zero-point energy of 39.9 meV per atom, and at 298 K an entropy of 33.8 and a heat capacity of 22.1 J/(K·mol of atoms). The lowest gap in the spectrum runs from 406 to 477 cm⁻¹."]}, "run_times": {"this_property": ["Our DFT code, r²SCAN single point, 13 runs (14 atoms, 64 k-points): 14 to 22 s each on 4 vCPUs (AMD EPYC), summing to 4.3 min.", "Our DFT code, r²SCAN single point, 70 runs: from 12 s (28 atoms, 32 k-points) to 31 s (56 atoms, 16 k-points) on 16 vCPUs (AMD EPYC), summing to 24 min.", "Our DFT code, r²SCAN DFPT permittivity and Born charges with their ground state (14 atoms, 32 k-points, further k-points of its own for the field's response): 12 s on 16 vCPUs (AMD EPYC).", "phonopy, phonon spectrum and thermal properties from given force constants (14 atoms): 2 s on 4 vCPUs (AMD EPYC).", "phonopy, phonon density of states from given force constants (14 atoms): 2 s on 4 vCPUs (AMD EPYC).", "phonopy, phonon dispersion from given force constants (14 atoms): 1 s on 4 vCPUs (AMD EPYC).", "Together these used 6.8 vCPU-hours."]}}